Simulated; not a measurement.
{"step": "CH2CHCH(CH2)O* → CH2CCH(CH2)O* + H*", "face": "Rh(100)", "about": "Part of a network of reactions for the thermal atomic layer deposition of Rh on itself. The slab was cut from the crystal at rev-vdW-DF2's lattice (a = 3.811 Å), and is 7.6 Å thick, with its lowest 60% of atoms held. In rev-vdW-DF2 its surface energy is 14% above that of the lowest face that was tried, (111). In rev-vdW-DF2's tests of this slab with Cl, CO and an adatom, a finer k-mesh than the energies' moved an energy of adsorption by up to 0.01 eV (0.6%), a wider cell (where the site was the same) by 0.007 eV (0.4%), and more held layers by 0.02 eV (1.1%), where the percentages are of those energies' mean size.", "method": "Plane-wave PAW DFT in our DFT code. rev-vdW-DF2 made the structures and vibrations, from starts that learned potentials proposed, and r²SCAN+rVV10, optB88-vdW and RPBE are single points on those structures. optB88-vdW is close kin to rev-vdW-DF2, so their agreement shows little, and RPBE has no dispersion, so it binds large fragments too weakly. A star marks what is adsorbed. Each fragment is alone in its cell on a clean face, where a film that grows is crowded and rough. Energies are electronic, with no zero-point energy unless they say so. The slab is Rh80, with its lowest 48 atoms held, in a cell of 1.16 nm² by 25 Å, with a dipole correction. Its k-mesh is 2×2 shifted for structures and 3×3 for energies, which are extrapolated from a Gaussian smearing of 0.2 eV. Each energy had a search for lower electronic states. rev-vdW-DF2's also tested for a magnet, and the other methods have spin only where it found one. Wavenumbers are with the slab held still, so by the reduced mass the stretch of a bond to one of its atoms is too low, by up to about half where that atom is much the lighter. Reactants and products are each at their lowest found, and apart, from runs that aren't among those timed here. Atoms count as bonded within 1.22 times the sum of their covalent radii plus 0.1 Å, and hollows of different stacking aren't told apart.", "search": "The learned potential PET-MAD began 18 scans and 40 guesses with the bonds half made, and refined the lowest, which it also tried at 24 other places. Another learned potential climbed from 32 copies of the lowest tops. DFT tried 3 of the lowest paths, and a lower one may exist. Moves between sites and conformers are taken to be faster than the step. One calculator jumped between all these structures, which is the likely cause of any warning on its trajectory's energy.", "known_errors": ["Against 15 barriers of small molecules on Ru, Rh, Ir and NiAl, derived from measurements (three are those of functionals that match molecular beams, one of them RPBE), the mean absolute error was 0.41 eV (46% of the mean size) in rev-vdW-DF2, 0.50 (55%) in r²SCAN+rVV10, 0.35 (39%) in optB88-vdW and 0.16 (18%) in RPBE. On average rev-vdW-DF2 put the 7 from the gas 0.56 eV (77%) too low, the 5 splittings on the surface 0.29 eV (31%) too low and the 3 recombinations 0.28 eV (22%) too high. In rev-vdW-DF2, 29 differences between them of over 0.2 eV (0.87 on average) were 58% off, and 86% had the right sign. So rev-vdW-DF2 missed our pass mark (0.2 eV and 25%, with differences under 50% off and 85% right in sign). RPBE met it. Trends between faces are barely tested. No measured case had a halogen, a precursor or a large ligand, or was on Mo or a silicide.", "A random 162 steps were searched again on PET-MAD alone, about three times as hard and from another seed. In rev-vdW-DF2 its top was over 0.1 eV lower (about 14% of a typical barrier) in 24, and that much higher in 11. Only 10 of the lower ones were converged saddles that lead to the products, and those were at most 0.5 eV lower.", "As a test of the program alone, VASP made r²SCAN+rVV10 single points on the same structures for 1099 steps of smaller fragments without spin. Its barriers differed from our DFT code's by a mean 0.004 eV (0.6% of their mean size), and by at most 0.03."], "outcome": "The top is a saddle that was converged on DFT's forces, with a negative curvature along its mode. DFT relaxations from its two sides gave the structures before and after it. Those could stop at 0.05 eV/Å, so either may be a shelf and no true minimum.", "top_above_the_reactants_eV": {"rev-vdW-DF2": 0.79, "r²SCAN+rVV10": 0.73, "optB88-vdW": 0.91, "RPBE": 0.93, "range": "0.20 eV, 24% of their mean size (0.18 eV without RPBE)"}, "reaction_energy_eV": {"rev-vdW-DF2": 0.19, "r²SCAN+rVV10": 0.08, "optB88-vdW": 0.3, "RPBE": 0.33, "range": "0.25 eV, 111% of their mean size (0.22 eV without RPBE)", "signs": "agree"}, "rates": {"about": "By transition-state theory, at kT/h over the highest in free energy of the top and the two sides, with no tunnelling, diffusion or count of equivalent paths. Where two fragments meet, a constant is per site, and is to be multiplied by both coverages. The adsorbate's atoms vibrate harmonically on a rigid slab, with imaginary modes and those under 50 cm⁻¹ raised to that, which understates the entropy of what is loosely bound.", "°C": [200, 300, 400], "forward": {"rev-vdW-DF2_zero_point_change_to_the_top_eV": -0.2, "rev-vdW-DF2_prefactor_over_the_top_at_300_°C_per_s": "8.7e+12", "log10_rate_constant_per_s": {"rev-vdW-DF2": [6.5, 7.7, 8.6], "r²SCAN+rVV10": [7.2, 8.2, 9.0], "optB88-vdW": [5.3, 6.7, 7.7], "RPBE": [5.0, 6.5, 7.5], "range": [2.2, 1.7, 1.5], "range_without_RPBE": [1.9, 1.5, 1.3]}}, "backward": {"rev-vdW-DF2_zero_point_change_to_the_top_eV": 0.0, "rev-vdW-DF2_prefactor_over_the_top_at_300_°C_per_s": "8.5e+12", "log10_rate_constant_per_s": {"rev-vdW-DF2": [6.4, 7.6, 8.4], "r²SCAN+rVV10": [5.9, 7.2, 8.0], "optB88-vdW": [6.4, 7.6, 8.4], "RPBE": [6.5, 7.6, 8.5], "range": [0.6, 0.4, 0.5], "range_without_RPBE": [0.5, 0.4, 0.4]}}}, "in_rev-vdW-DF2": {"apart": {"CH2CHCH(CH2)O*": "C to 1 Rh (×3); O to 2 Rh", "CH2CCH(CH2)O*": "C to 2 Rh (×2); H to 1 Rh; C to 1 Rh; O to 2 Rh", "H*": "H to 2 Rh"}, "along_the_path": {"before": {"eV_against_the_top_on_the_structures_mesh": -0.46, "parting_C4–H5_Å": 1.1, "bonded": "C to 1 Rh (×3); O to 2 Rh"}, "top": {"eV_against_the_top_on_the_structures_mesh": 0.0, "parting_C4–H5_Å": 1.6, "bonded": "C to 2 Rh (×2); H to 1 Rh; C to 1 Rh; O to 2 Rh"}, "after": {"eV_against_the_top_on_the_structures_mesh": -0.48, "parting_C4–H5_Å": 2.69, "bonded": "C to 2 Rh (×2); H to 2 Rh; C to 1 Rh; O to 2 Rh"}}, "at_the_top": {"bonds_to_the_slab_Å": {"C1–Rh(s)": [2.22, 2.5], "C4–Rh(s)": [2.03, 2.12], "H5–Rh(s)": [1.63], "C8–Rh(s)": [2.1], "O11–Rh(s)": [2.03, 2.18]}, "own_bonds_Å": {"C1–C4": 1.43, "C4–C6": 1.53, "C6–C8": 1.51, "C6–O11": 1.46}, "bader_charge_e": -0.72, "bader_charges_e": {"C1": -0.16, "C4": -0.18, "C6": 0.46, "C8": -0.13, "O11": -0.88}, "work_function_eV": {"clean": 5.37, "with_it": 4.8}, "d_band_centre_of_the_bonded_atoms_when_clean_eV": -1.69, "largest_move_of_a_slab_atom_Å": 0.21, "wavenumbers_cm-1": "770i 132 152 228 284 303 357 397 424 436 507 560 626 653 672 823 845 905 981 1030 1068 1106 1186 1226 1264 1362 1374 1829 2727 2846 2936 2992 3035", "structure_Å": "C1 0.00 0.00 1.93; H2 0.10 0.76 2.72; H3 -1.02 -0.44 1.87; C4 1.11 -0.86 1.64; H5 0.65 -2.39 1.66; C6 2.45 -0.57 2.31; H7 2.33 -0.36 3.39; C8 3.51 -1.63 2.09; H9 4.47 -1.30 2.51; H10 3.22 -2.58 2.56; O11 2.79 0.70 1.67; Rh(s) -1.52 0.61 0.04; Rh(s) 1.20 0.68 0.19; Rh(s) 1.17 -2.22 0.13; Rh(s) 3.89 -2.09 0.08; Rh(s) 4.02 0.60 0.05"}}, "run_times": ["a search for a fragment's poses with the learned potential PET-MAD (91 atoms): 711 s on 16 vCPUs (AMD EPYC).", "a search for a step's saddles with the learned potential PET-MAD (91 atoms): 958 s on 16 vCPUs (AMD EPYC).", "rev-vdW-DF2 search for a saddle and its ends in our DFT code, with the learned potential PET-MAD choosing the steps, 2 runs (91 atoms): 1,088 to 1,799 s each on 16 vCPUs (Intel Xeon).", "rev-vdW-DF2 relaxation of a slab in our DFT code (80 atoms): 67 s on 16 vCPUs (Intel Xeon).", "rev-vdW-DF2 single point on a slab in our DFT code, with a search for lower electronic states, 3 runs (80 to 91 atoms): 36 to 1,034 s each on 16 vCPUs (AMD EPYC, Intel Xeon).", "r²SCAN+rVV10 single point on a slab in our DFT code, with a search for lower electronic states, 2 runs (80 to 91 atoms): 157 to 506 s each on 16 vCPUs (AMD EPYC, Intel Xeon).", "optB88-vdW single point on a slab in our DFT code, with a search for lower electronic states, 2 runs (80 to 91 atoms): 88 to 129 s each on 16 vCPUs (Intel Xeon).", "RPBE single point on a slab in our DFT code, with a search for lower electronic states, 2 runs (80 to 91 atoms): 141 to 153 s each on 16 vCPUs (Intel Xeon).", "searches for saddles and their ends with a learned potential, and not DFT (91 atoms): 16 s on one shared H100.", "rev-vdW-DF2 force constants of an adsorbate by finite differences in our DFT code, 2 runs (91 atoms): 987 to 1,214 s each on 16 vCPUs (Intel Xeon)."]}